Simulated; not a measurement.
{"formula": "K4CdP2", "space_group": "R-3m", "property": "effective masses", "method": {"name": "r²SCAN+rVV10 without spin–orbit coupling or phonons, as the bare bands' conductivity masses, averaged over each edge's carriers at 300 K", "program": "The DFT code and BoltzTraP2 26.3.1", "known_error": "We have no test on bands as narrow as its holes', whose masses depend strongly on the functional, and whose real carriers often hop as small polarons, while in our tests the electrons' masses of 12 semiconductors were 8% off HSE06's."}, "notes": ["A carrier's mass is the harmonic mean over directions.", "The distance to the next band is the least at one k-point, among the states within 0.1 eV of the edge.", "Coordinates of k are in the reciprocal axes of the conventional cell.", "The remaining notes are on the crystal's structure and ground state.", "The gap in r²SCAN+rVV10 is typically 20 to 30% too narrow, by our tests."], "structure": {"cell": {"a": 5.64, "c": 26.948}, "sites": [["K", "6c", 0, 0, 0.2079], ["K", "6c", 0, 0, 0.3925], ["Cd", "3a", 0, 0, 0], ["P", "6c", 0, 0, 0.0887]], "relaxed_in": "r²SCAN+rVV10", "starting_structure": "a calculated one from the Materials Project"}, "values": {"electron_mass_mₑ": 0.3, "electron_masses_by_direction_mₑ": {"in the ab plane": 0.33, "along c": 0.25}, "electron_density_of_states_mass_mₑ": 0.29, "effective_density_of_conduction_states_at_300_K_per_cm3": 4e+18, "conduction_bottom_at": "Γ", "distance_to_the_next_conduction_band_eV": 1.9, "hole_mass_mₑ": 3.8, "hole_masses_by_direction_mₑ": {"in the ab plane": 2.7, "along c": 14}, "hole_density_of_states_mass_mₑ": 8.7, "effective_density_of_valence_states_at_300_K_per_cm3": 6.4e+20, "valence_top_at": "zone-boundary point k = (0, 0.5, 1)", "distance_to_the_next_valence_band_eV": 0.0}, "ground_state": {"method": "r²SCAN+rVV10", "program": "dft", "energy_above_hull_meV_per_atom": 0, "magnetic_order": "none"}, "run_times": {"this_property": ["r²SCAN+rVV10 single point with band energies, 2 runs (7 atoms, 32 k-points): 7 s (bands at 31 k-points) and 8 s (bands at 32 k-points) on 4 vCPUs (AMD EPYC).", "r²SCAN+rVV10 single point with band energies, 4 runs (7 atoms, 32 k-points): from 5 s (bands at 225 k-points) to 10 s (bands at 320 k-points) on 16 vCPUs (AMD EPYC), summing to 33 s.", "BoltzTraP2, band interpolation and Boltzmann transport (7 atoms, 3 bands, 443 irreducible k-points): 22 s on 4 vCPUs (AMD EPYC).", "Together these used 11 vCPU-minutes."]}}